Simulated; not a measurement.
{"material": "amorphous Al₀.₉Y₀.₁O₁.₅ on monolayer MoS₂", "family": "amorphous insulators on monolayer channels", "design": {"channel": "MoS2", "host": "Al", "guest": "Y", "share": 0.1, "nitrogen": 0}, "what": "one cell of amorphous Al₀.₉Y₀.₁O₁.₅", "formula": "Al43Y5O72", "method": "Quenched from the melt with the learned potential PET-MAD, which also gave the vibrations, and relaxed with its cell in r²SCAN (our DFT code). The gap with vibrations is from one snapshot, so its difference from the gap at rest is noisy. A gap is at Γ. It passes over one filled level for every 20 anions, and up to as many empty ones that are spread over fewer than ten atoms. Our DFT code is version 0.2.0, and VASP is version 6.6.1, in our patched build r10. PET-MAD gives forces in two ways, as the gradient of its energy and by a quicker direct prediction, which needn't agree with it. This cell was quenched with the gradient, and the glasses in the method's own check against measurements with the direct forces. The optical permittivity is from r²SCAN in VASP.", "check_against_measurements": {"summary": "This method failed its check, against 20 barriers for holes by photoemission on MoS₂ and WS₂ of one or more layers. A change of insulator was 1.31 eV off (root mean square), where 0.5 was allowed and predicting no change gives 1.28. The values were 1.0 eV off, and the worst, one each of TiO₂ and ZnO, 2.5 eV. Three changes of channel on silica were 0.95 eV off, against 0.57. Six conduction edges by internal photoemission were from 0.4 eV too low to 1.4 eV too high. These figures are from before hydrogen was tethered to the anions in the melt. The channel's gap, which the barrier for electrons subtracts, is unchecked, as are the density, the permittivity and the bonds.", "properties": {}}, "caveats": ["By our own rule, a cell is partly crystallised if its cations' strongest Bragg peak is over half a perfect crystal's. Glassy ones have 0.15 to 0.4 of it, and some lie between.", "The hybrid's gaps of these glasses can miss those of real films by about 2 eV either way. Silica's is 9.9 eV against a measured 8.9 (Afanas'ev and Stesmans, 2000)."], "quench_ps": 13.8, "partly_crystallised": false, "density_g_cm3": 3.065, "optical_permittivity_zz": 2.686, "gap_ev": {"r2scan": 4.589, "hse06": 5.653, "dielectric_dependent_pbe0": 7.623, "dielectric_dependent_pbe0_with_vibrations": 7.367}, "cations": {"Al": {"anions_around": 4.326, "median_bond_angstrom": 1.782}, "Y": {"anions_around": 6.8, "median_bond_angstrom": 2.322}}, "largest_force_left_ev_angstrom": 0.027, "structure_from_learned_potential": {"lattice_angstrom": [[11.447, 0.0, 0.0], [0.0, 11.447, 0.0], [0.0, 0.0, 11.447]], "sites_fractional": [["O", 0.3471, 0.7689, 0.5154], ["O", 0.3555, 0.3939, 0.4286], ["O", 0.1824, 0.2736, 0.4207], ["O", 0.0125, 0.0806, 0.4261], ["Al", 0.5042, 0.4261, 0.3923], ["O", 0.5649, 0.5553, 0.3512], ["Al", 0.9992, 0.2784, 0.8422], ["O", 0.4495, 0.158, 0.4195], ["Al", 0.6097, 0.0329, 0.6651], ["O", 0.1814, 0.7003, 0.05], ["O", 0.5197, 0.0154, 0.0181], ["O", 0.9345, 0.2915, 0.9805], ["Al", 0.1755, 0.2806, 0.6676], ["O", 0.9405, 0.8866, 0.8483], ["Al", 0.6585, 0.6212, 0.9233], ["O", 0.5568, 0.3937, 0.5334], ["Al", 0.6608, 0.6652, 0.3685], ["Al", 0.4939, 0.8029, 0.5617], ["Al", 0.1281, 0.0474, 0.1063], ["Al", 0.8631, 0.2746, 0.2702], ["Al", 0.6608, 0.8019, 0.7783], ["O", 0.2665, 0.0775, 0.5187], ["Al", 0.325, 0.2377, 0.4771], ["Al", 0.2812, 0.0097, 0.8627], ["O", 0.19, 0.5909, 0.4783], ["Al", 0.202, 0.4295, 0.4477], ["Al", 0.6271, 0.3047, 0.1604], ["O", 0.1451, 0.9058, 0.4317], ["Al", 0.5171, 0.4091, 0.9049], ["O", 0.5739, 0.7724, 0.9239], ["O", 0.714, 0.6265, 0.0659], ["Al", 0.2723, 0.8283, 0.3875], ["O", 0.3947, 0.1164, 0.8393], ["O", 0.2238, 0.7298, 0.2817], ["O", 0.5528, 0.1735, 0.6667], ["O", 0.1521, 0.4161, 0.6008], ["Al", 0.0659, 0.977, 0.3159], ["Al", 0.7799, 0.6532, 0.6018], ["O", 0.5288, 0.7531, 0.7008], ["O", 0.7575, 0.0419, 0.623], ["O", 0.5862, 0.1522, 0.178], ["O", 0.3265, 0.2616, 0.6378], ["Al", 0.0988, 0.7629, 0.1588], ["Al", 0.2894, 0.6423, 0.5844], ["O", 0.7388, 0.4826, 0.8775], ["O", 0.5344, 0.371, 0.7563], ["O", 0.9846, 0.968, 0.6258], ["O", 0.9159, 0.9213, 0.2615], ["O", 0.0365, 0.4987, 0.0836], ["O", 0.7477, 0.7417, 0.262], ["O", 0.9518, 0.7818, 0.0637], ["Al", 0.638, 0.2751, 0.583], ["Al", 0.537, 0.4892, 0.6527], ["O", 0.8345, 0.8912, 0.4448], ["O", 0.742, 0.1323, 0.9958], ["O", 0.7709, 0.3577, 0.1765], ["O", 0.5598, 0.3203, 0.2973], ["O", 0.9482, 0.1314, 0.8265], ["O", 0.2053, 0.5147, 0.8895], ["Y", 0.41, 0.1761, 0.0281], ["Al", 0.6758, 0.7662, 0.1255], ["Al", 0.8035, 0.457, 0.7311], ["Y", 0.8848, 0.1957, 0.5692], ["O", 0.7652, 0.3243, 0.6528], ["Al", 0.4335, 0.2401, 0.7489], ["O", 0.7683, 0.7184, 0.8581], ["Al", 0.6562, 0.0467, 0.0825], ["O", 0.1653, 0.0027, 0.7698], ["O", 0.1523, 0.2898, 0.8242], ["O", 0.3932, 0.9241, 0.3574], ["O", 0.9773, 0.0462, 0.0537], ["O", 0.6333, 0.9991, 0.337], ["O", 0.9918, 0.6238, 0.8896], ["O", 0.4072, 0.5669, 0.6465], ["Y", 0.8509, 0.4649, 0.0335], ["O", 0.1208, 0.9107, 0.1793], ["Al", 0.1091, 0.5905, 0.9831], ["Al", 0.0618, 0.2134, 0.3484], ["Al", 0.1332, 0.6224, 0.3388], ["Al", 0.9002, 0.9193, 0.1056], ["O", 0.3792, 0.3286, 0.8929], ["O", 0.2177, 0.679, 0.7125], ["O", 0.2228, 0.3344, 0.0763], ["Al", 0.1133, 0.0361, 0.5468], ["Al", 0.0152, 0.995, 0.7781], ["O", 0.675, 0.5568, 0.6622], ["Al", 0.4012, 0.0242, 0.4761], ["O", 0.8104, 0.1314, 0.2639], ["Al", 0.5376, 0.8773, 0.3149], ["O", 0.5023, 0.9593, 0.5736], ["O", 0.0064, 0.7007, 0.2939], ["O", 0.9478, 0.3947, 0.7656], ["Al", 0.9125, 0.7537, 0.9095], ["Al", 0.841, 0.9178, 0.5953], ["O", 0.147, 0.4741, 0.3], ["Al", 0.1124, 0.3944, 0.1677], ["O", 0.243, 0.0658, 0.0082], ["O", 0.7435, 0.913, 0.0939], ["Y", 0.3779, 0.6853, 0.8271], ["O", 0.0098, 0.2919, 0.2161], ["O", 0.1312, 0.108, 0.2478], ["Y", 0.0701, 0.5495, 0.7199], ["O", 0.7586, 0.7998, 0.6501], ["Al", 0.8862, 0.1449, 0.9734], ["O", 0.5428, 0.8086, 0.1835], ["O", 0.6898, 0.1977, 0.4613], ["O", 0.6134, 0.9512, 0.7947], ["Al", 0.2362, 0.3709, 0.9284], ["O", 0.8932, 0.5767, 0.662], ["Al", 0.8729, 0.7654, 0.3492], ["Al", 0.51, 0.9131, 0.9078], ["O", 0.5126, 0.5598, 0.9027], ["O", 0.9267, 0.2884, 0.4113], ["O", 0.0746, 0.1768, 0.6226], ["Al", 0.5912, 0.1633, 0.3442], ["O", 0.5764, 0.7796, 0.4338], ["O", 0.3653, 0.8792, 0.869], ["O", 0.7963, 0.659, 0.4502], ["O", 0.554, 0.3333, 0.0313], ["Al", 0.7924, 0.999, 0.3358]]}, "structure_after_r2scan": {"lattice_angstrom": [[11.002, -0.015, 0.11], [-0.015, 11.699, -0.13], [0.11, -0.13, 11.607]], "sites_fractional": [["O", 0.3379, 0.7701, 0.5179], ["O", 0.3598, 0.3904, 0.4255], ["O", 0.1822, 0.2738, 0.4224], ["O", 0.0055, 0.0838, 0.4264], ["Al", 0.5137, 0.4234, 0.3906], ["O", 0.5592, 0.5565, 0.3529], ["Al", 0.9941, 0.2728, 0.8396], ["O", 0.4539, 0.1582, 0.4163], ["Al", 0.6079, 0.0323, 0.6665], ["O", 0.1889, 0.6957, 0.0537], ["O", 0.5166, 0.0148, 0.011], ["O", 0.9482, 0.2813, 0.9856], ["Al", 0.1725, 0.2827, 0.6604], ["O", 0.9375, 0.8839, 0.8551], ["Al", 0.6449, 0.6294, 0.9251], ["O", 0.5628, 0.3994, 0.531], ["Al", 0.656, 0.6653, 0.3718], ["Al", 0.488, 0.8097, 0.5613], ["Al", 0.1359, 0.0431, 0.1113], ["Al", 0.864, 0.2816, 0.2673], ["Al", 0.6606, 0.7975, 0.7708], ["O", 0.2622, 0.0833, 0.5186], ["Al", 0.3299, 0.2408, 0.4748], ["Al", 0.2789, 0.0135, 0.8628], ["O", 0.1886, 0.5865, 0.4736], ["Al", 0.2007, 0.4283, 0.4452], ["Al", 0.6323, 0.2965, 0.1534], ["O", 0.1396, 0.9085, 0.4308], ["Al", 0.5431, 0.4135, 0.8969], ["O", 0.5612, 0.7705, 0.9114], ["O", 0.709, 0.6364, 0.0609], ["Al", 0.2697, 0.8283, 0.3911], ["O", 0.392, 0.1192, 0.837], ["O", 0.2319, 0.7281, 0.2842], ["O", 0.5562, 0.1722, 0.677], ["O", 0.1461, 0.4153, 0.5979], ["Al", 0.0684, 0.9793, 0.3163], ["Al", 0.7856, 0.6466, 0.6034], ["O", 0.5264, 0.7543, 0.6916], ["O", 0.7573, 0.0339, 0.6117], ["O", 0.5742, 0.151, 0.177], ["O", 0.3299, 0.2643, 0.634], ["Al", 0.1077, 0.7644, 0.1623], ["Al", 0.2809, 0.6449, 0.5836], ["O", 0.7105, 0.4758, 0.8792], ["O", 0.54, 0.3723, 0.7431], ["O", 0.9887, 0.9611, 0.6279], ["O", 0.9183, 0.9409, 0.2543], ["O", 0.0395, 0.4921, 0.0832], ["O", 0.7483, 0.7383, 0.2664], ["O", 0.9548, 0.7843, 0.0661], ["Al", 0.6307, 0.2842, 0.5993], ["Al", 0.5306, 0.4922, 0.6487], ["O", 0.8433, 0.8861, 0.4383], ["O", 0.7466, 0.1322, 0.0169], ["O", 0.7802, 0.3559, 0.1647], ["O", 0.5817, 0.3202, 0.2986], ["O", 0.9414, 0.1271, 0.8304], ["O", 0.2111, 0.5166, 0.8914], ["Y", 0.4114, 0.183, 0.0222], ["Al", 0.6781, 0.7666, 0.1335], ["Al", 0.7951, 0.4591, 0.7356], ["Y", 0.8724, 0.1986, 0.5528], ["O", 0.7716, 0.3277, 0.6574], ["Al", 0.4303, 0.2412, 0.7516], ["O", 0.7655, 0.7117, 0.8518], ["Al", 0.6489, 0.0421, 0.0865], ["O", 0.1617, 0.0111, 0.7713], ["O", 0.1512, 0.301, 0.8153], ["O", 0.3909, 0.9254, 0.3631], ["O", 0.9848, 0.0415, 0.0537], ["O", 0.6361, 0.9991, 0.3389], ["O", 0.9887, 0.6216, 0.9003], ["O", 0.3975, 0.5676, 0.6453], ["Y", 0.8568, 0.4515, 0.012], ["O", 0.1322, 0.9096, 0.1821], ["Al", 0.1111, 0.5886, 0.9895], ["Al", 0.0637, 0.2128, 0.346], ["Al", 0.1402, 0.6174, 0.3336], ["Al", 0.9024, 0.9202, 0.1035], ["O", 0.3899, 0.3287, 0.8852], ["O", 0.2038, 0.6784, 0.7118], ["O", 0.2325, 0.3338, 0.0676], ["Al", 0.1075, 0.0406, 0.5483], ["Al", 0.0079, 0.9914, 0.7801], ["O", 0.6731, 0.5582, 0.6665], ["Al", 0.4018, 0.0299, 0.475], ["O", 0.7913, 0.1454, 0.2845], ["Al", 0.5386, 0.8791, 0.3176], ["O", 0.4966, 0.9628, 0.5751], ["O", 0.0096, 0.6991, 0.2912], ["O", 0.931, 0.4044, 0.8065], ["Al", 0.91, 0.7525, 0.9144], ["Al", 0.8438, 0.9123, 0.5877], ["O", 0.1513, 0.4705, 0.2951], ["Al", 0.1178, 0.3897, 0.1632], ["O", 0.2463, 0.0676, 0.0087], ["O", 0.7404, 0.911, 0.0948], ["Y", 0.3695, 0.687, 0.8292], ["O", 0.0179, 0.2842, 0.2133], ["O", 0.1368, 0.1051, 0.2513], ["Y", 0.0726, 0.5388, 0.7325], ["O", 0.7696, 0.7933, 0.6473], ["Al", 0.8944, 0.1405, 0.9804], ["O", 0.5393, 0.8124, 0.1868], ["O", 0.6842, 0.203, 0.478], ["O", 0.6159, 0.9464, 0.7898], ["Al", 0.243, 0.3743, 0.9226], ["O", 0.8969, 0.5642, 0.662], ["Al", 0.8738, 0.7553, 0.3552], ["Al", 0.5068, 0.9124, 0.9031], ["O", 0.4995, 0.5591, 0.8989], ["O", 0.9288, 0.2959, 0.4053], ["O", 0.063, 0.1811, 0.6255], ["Al", 0.6082, 0.1672, 0.3448], ["O", 0.5741, 0.7834, 0.4334], ["O", 0.357, 0.8818, 0.8653], ["O", 0.7962, 0.6547, 0.4524], ["O", 0.5617, 0.3335, 0.0264], ["Al", 0.7986, 0.0031, 0.34]]}, "run_times": ["r²SCAN and HSE06 on the channel in our DFT code, 2 runs (3 to 12 atoms): 8 to 30 s each on 16 vCPUs (AMD EPYC, Intel Xeon).", "melt and quench of the film with PET-MAD, 16 runs (142 atoms): 984 to 2,576 s each on 4 vCPUs (AMD EPYC, Intel Xeon).", "relaxation of the sheet on the film with PET-MAD and D3, 16 runs (178 atoms): 460 to 798 s each on 4 vCPUs (AMD EPYC, Intel Xeon).", "r²SCAN+rVV10 relaxation of the stack in our DFT code, 16 runs (178 atoms): 43 to 178 s each on 16 vCPUs (AMD EPYC, Intel Xeon).", "melt, quench and vibrations of the glass with PET-MAD, on its energy's gradient, 6 runs (120 atoms): 4,502 to 6,477 s each on 4 vCPUs (AMD EPYC).", "r²SCAN relaxation of the glass in our DFT code, 6 runs (120 atoms): 83 to 500 s each on 16 vCPUs (AMD EPYC, Intel Xeon).", "levels of the glass in our DFT code, once with HSE06 and twice with dielectric-dependent PBE0, 6 runs (120 atoms): 126 to 377 s each on 16 vCPUs (AMD EPYC, Intel Xeon)."]}